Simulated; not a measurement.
{"formula": "Rb3HoEr2O6", "space_group": "C2/m", "property": "relaxed structure and formation energy", "method": {"name": "r²SCAN", "program": "our DFT code", "known_error": "On compounds of trivalent lanthanides with 4f in the core in our tests, it missed measured volumes by 1.5% and five formation enthalpies by 0.1 eV per atom on average. Its competing phases and elements may have used any of our builds. Put on one zero, their energies agreed within 0.13 meV per atom in nine of ten, but about one magnetic run in fifty ended in another state."}, "notes": ["A learned potential took the relaxation's first steps, and DFT finished it. No distortion of lower symmetry was looked for, except any that an order of spins or orbitals brings, so the crystal may be unstable against one.", "The hull is built from a list of measured and predicted phases of these elements, in the same method. Most of those were relaxed by a learned potential and then loosely by DFT, which in a few left the potential's cell as it was.", "A label such as Rb1 counts that element's sites, in the structure's order.", "The formation energy is relative to bcc Rb, hcp Ho (taken without spin, though weak 5d moments would lower that metal by about 20 meV per atom in r²SCAN with 4f frozen), hcp Er (taken without spin, though weak 5d moments would lower that metal by about 20 meV per atom in r²SCAN with 4f frozen) and O₂ molecules.", "Our list of phases has no other structure of this formula, so none was compared.", "Ho and Er are calculated as trivalent, with their 4f electrons held in the core, so those moments and levels are left out. Their PAW files are pslibrary's, regenerated with an added f projector that was set by agreement with VASP.", "Holding 4f in the core leaves false steps in formation energy from one lanthanide to the next. In our tests against measurement, and relative to La₂O₃, the sesquioxides in plain r²SCAN are bound too weakly by 0.4 eV for each Pr, 0.25 for Nd and 0.1 for Sm, and too strongly by up to 0.1 for Tb to Er and 0.2 for Tm. Gd's and Lu's, with 4f in the valence, are 0.15 and 0.2 too weak on that scale. The steps are smaller in alloys. The energy above the hull mostly cancels these steps. A frozen 4f shell overstates the lanthanides' contraction. In our r²SCAN tests against measured cells, insulators' volumes were typically 2% too large with Pr or Nd and 1 to 2% too small with Dy to Tm, against 0.5% too large with Y, La or Lu.", "The gap in r²SCAN is usually too narrow, but the 4f levels that are left out, above all Pr's and Tb's, can really lie inside a wide gap, and make the real one narrower still."], "values": {"formation_energy_eV_per_atom": -3.007, "energy_above_hull_meV_per_atom": 0, "band_gap_eV": 4.13, "gap_is_direct": false, "least_direct_gap_eV": 4.22, "density_g_per_cm3": 7.07, "volume_Å3_per_atom": 16.66, "magnetic_order_without_4f_moments": "none", "dimensions_of_bonding": 3, "is_polar": false, "nearest_neighbours_Å": {"Er–O": 2.28, "Ho–O": 2.29, "Rb–O": 2.9}, "neighbours": {"Rb1": "6 O (2 at 2.90 and 4 at 2.91 Å)", "Rb2": "6 O (2 at 2.90 and 4 at 2.91 Å)", "Ho": "6 O at 2.29 Å [HoO₆ octahedron, angles 82 to 98°]", "Er": "6 O at 2.28 Å [ErO₆ octahedron, angles 82 to 98°]", "O1": "2 Er at 2.28 Å, 1 Ho at 2.29 Å and 3 Rb (1 at 2.90 and 2 at 2.91 Å)", "O2": "2 Er at 2.28 Å, 1 Ho at 2.29 Å and 3 Rb (1 at 2.90 and 2 at 2.91 Å)"}, "shortest_distances_of_other_pairs_Å": {"Rb–Rb": 3.44, "Ho–Er": 3.44, "Er–Er": 3.44, "Rb–Er": 3.81, "Rb–Ho": 3.81}, "lowest_mixture_of_other_formulas": [{"formula": "RbErO2", "space_group": "R-3m", "share_of_atoms": 0.667, "formation_energy_eV_per_atom": -3.013, "structure_is_from": "the Materials Project"}, {"formula": "RbHoO2", "space_group": "R-3m", "share_of_atoms": 0.333, "formation_energy_eV_per_atom": -2.997, "structure_is_from": "the Materials Project"}], "energy_above_that_mixture_meV_per_atom": 0}, "structure": {"cell": {"a": 5.962, "b": 10.326, "c": 6.793, "beta": 107.01}, "sites": [["Rb", "2a", 0, 0, 0], ["Rb", "4g", 0, 0.3333, 0], ["Ho", "2d", 0, 0.5, 0.5], ["Er", "4h", 0, 0.1667, 0.5], ["O", "4i", 0.2234, 0, 0.6744], ["O", "8j", 0.2255, 0.3327, 0.6744]], "relaxed_in": "r²SCAN", "before_relaxation": {"source": "a calculated one from the Alexandria database", "space_group": "C2/m", "cell": {"a": 6.027, "b": 10.439, "c": 6.852, "beta": 107.05}, "sites": [["Rb", "2a", 0, 0, 0], ["Rb", "4g", 0, 0.3333, 0], ["Ho", "2d", 0, 0.5, 0.5], ["Er", "4h", 0, 0.1667, 0.5], ["O", "4i", 0.2235, 0, 0.674], ["O", "8j", 0.2253, 0.3327, 0.6741]]}}, "notes_on_the_results": {"notes": ["Through its 6 O, Ho shares edges with 6 Er. Through its 6 O, Er shares edges with 3 Ho and 3 Er. That count leaves out Rb.", "No moments survive from a start with parallel spins.", "The band gap is indirect, from Γ to the zone-boundary point k = (0, 1, 0). The least direct gap lies at a point near k = (0.5, 0.41, −0.5). Here k is in the reciprocal axes of the conventional cell."]}, "run_times": {"relaxation_and_ground_state": ["The learned potential PET-OMat, first guess at the structure, which DFT may not use (12 atoms): 11 s on 4 vCPUs (AMD EPYC).", "Our DFT code, r²SCAN single point, 2 runs (12 atoms): 28 s (48 k-points, spin-polarised) and 49 s (200 k-points) on 4 vCPUs (Intel Xeon).", "Our DFT code, r²SCAN relaxation (12 atoms, 48 k-points, 5 steps): 17 s on 4 vCPUs (Intel Xeon).", "Our DFT code, r²SCAN single point with band energies, 2 runs (12 atoms, 48 k-points): 7 s (bands at 106 k-points) and 20 s (bands at 118 k-points) on 16 vCPUs (Intel Xeon).", "Our DFT code, r²SCAN single point with band energies (12 atoms, 48 k-points, bands at 51 k-points): 23 s on 4 vCPUs (Intel Xeon).", "Together these used 16 vCPU-minutes."]}}